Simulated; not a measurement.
{"formula": "Ti2Co5ZnB2", "space_group": "P4/mbm", "property": "electric field gradients and quadrupole couplings", "method": {"name": "r²SCAN", "program": "dft", "known_error": "In our tests on 74 crystals, none a known magnet or with a U, 83 quadrupole couplings lay typically 10% from the measured ones, but small ones can be far off, and in four salts with nearly degenerate d orbitals Fe's Mössbauer splittings were mostly 1.6 to 3 times too large."}, "notes": ["The gradients are for atoms at rest. Vzz is the tensor's principal value of largest size. A coupling is the size of eQVzz/h, for the isotope's tabulated quadrupole moment Q (Stone, IAEA, INDC(NDS)-0833, 2021). A site's number counts its element's sites in the structure's order.", "At Ti, Co1, Co2 and Zn, a coarser mesh of k-points may change the gradient by up to a quarter, or by 0.04 × 10²¹ V/m² where it is small.", "The gradients are those of the magnetic state, whose order, uneven filling of the orbitals or slight distortion can give a site a gradient or an asymmetry that the structure's symmetry forbids. Where it makes a site's atoms differ, the largest is given. An NQR line leaves out the hyperfine field of that order, which would split it.", "The remaining notes are on the crystal's structure and ground state.", "r²SCAN puts the magnetic metals Cr, Fe and Co too low in energy beside many of their compounds, so one that has been made can seem unstable, most of all where that element is among its competing phases."], "caution": "Some of these results are doubtful; see the notes after them.", "structure": {"cell": {"a": 8.431, "c": 2.931}, "sites": [["Ti", "4g", 0.1756, 0.6756, 0], ["Co", "2c", 0, 0.5, 0.5], ["Co", "8j", 0.0702, 0.2205, 0.5], ["Zn", "2a", 0, 0, 0], ["B", "4g", 0.3789, 0.8789, 0]], "relaxed_in": "r²SCAN", "starting_structure": "a calculated one from the Alexandria database"}, "values": {"sites": {"Ti": {"Vzz_1e21_V_per_m2": 1.98, "asymmetry": 0.82, "isotope": "49Ti", "quadrupole_coupling_size_MHz": 11.8, "highest_NQR_line_MHz": 2.35}, "Co1": {"Vzz_1e21_V_per_m2": -2.47, "asymmetry": 0.22, "isotope": "59Co", "quadrupole_coupling_size_MHz": 25.1, "highest_NQR_line_MHz": 5.34}, "Co2": {"Vzz_1e21_V_per_m2": 2.31, "asymmetry": 0.87, "isotope": "59Co", "quadrupole_coupling_size_MHz": 23.5, "highest_NQR_line_MHz": 4.62}, "Zn": {"Vzz_1e21_V_per_m2": 1.18, "asymmetry": 0.0, "isotope": "67Zn", "quadrupole_coupling_size_MHz": 3.48, "highest_NQR_line_MHz": 1.04}, "B": {"Vzz_1e21_V_per_m2": -0.28, "asymmetry": 0.6, "Vzz_axis": "along c", "isotope": "11B", "quadrupole_coupling_size_MHz": 0.27, "highest_NQR_line_MHz": 0.143}}}, "ground_state": {"method": "r²SCAN", "program": "dft", "energy_above_hull_meV_per_atom": 20, "magnetic_order": "antiferromagnetic"}, "notes_on_the_results": {"notes": ["By Löwdin's projections, B's p orbital along the axis of Vzz holds 0.96 electrons, and the two across it 0.99 each on average. These counts move charge from anions to cations, so they compare only between sites with like neighbours, and to about 0.03 electron. In our tests an imbalance of under 0.2 electron followed the gradient poorly.", "Where the asymmetry is near 1, Vzz's sign and axis say little.", "The remaining notes are on the crystal's structure and ground state.", "DFT often gives a metal weak moments that the real one lacks, so this one's may not be real."]}, "run_times": {"this_property": ["r²SCAN single point with electric field gradients, 2 runs (20 atoms, spin-polarised): 85 s (396 k-points) and 4.5 min (936 k-points) on 16 vCPUs (Intel Xeon).", "r²SCAN single point (20 atoms, 396 k-points, spin-polarised): 93 s on 16 vCPUs (AMD EPYC).", "Together these used 2.0 vCPU-hours."]}}